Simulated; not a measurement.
{"formula": "K2PdBr4", "space_group": "P4/mmm", "property": "Seebeck coefficient against doping and temperature", "of": {"carriers": "holes"}, "method": {"name": "Boltzmann equation at a constant relaxation time, on r²SCAN's bands with spin–orbit coupling and without rVV10", "program": "The DFT code and BoltzTraP2 26.3.1", "known_error": "In our only tests with gaps over 1 eV in r²SCAN, on three oxides and TiCoSb, whose gaps reach 2.2 eV, it fell short of all 14 measured coefficients, typically by a third."}, "notes": ["BoltzTraP2 interpolated the bands from 112 k-points that symmetry leaves distinct, and misses further points near the edges by about 1 meV.", "Each mass is that of one parabolic band with as many holes and the same conductivity or Seebeck coefficient. Those are of the holes alone, and count the undoped crystal's own among them.", "While one sign of carrier conducts, the coefficient depends on how the relaxation time changes with energy, and not on its length. The second set of values has scattering in proportion to the density of states, which in doped crystals missed measurements by more, nearly always falling short, and sometimes had the wrong sign.", "Doping only moves the Fermi level in the static crystal's bands, which is crude at 10²¹ per cm³. Phonon drag and polarons are left out, and whether the crystal can be so doped or so heated isn't calculated.", "The remaining notes are on the crystal's structure and ground state.", "In our tests on compounds of Rh, Ir, Pd, Pt or Au with oxygen or a halogen, the gap in r²SCAN+rVV10 was typically 30 to 50% narrower than HSE06's, which may itself be too wide."], "caution": "Some of these results are doubtful; see the notes after them.", "values": {"net_doping_per_cm3": [1e+18, 1e+19, 1e+20, 1e+21], "seebeck_coefficient_microvolt_per_K": {"300 K": [702, 504, 308, 128], "600 K": [782, 583, 385, 192], "900 K": [513, 608, 414, 215]}, "seebeck_coefficient_with_scattering_by_density_of_states_microvolt_per_K": {"300 K": [645, 447, 256, 91], "600 K": [734, 536, 338, 148], "900 K": [-258, 550, 379, 183]}, "seebeck_coefficient_by_axis_microvolt_per_K": {"a": {"300 K": [648, 449, 252, 59], "600 K": [724, 526, 328, 138], "900 K": [-459, 549, 393, 206]}, "c": {"300 K": [712, 514, 318, 136], "600 K": [788, 590, 392, 197], "900 K": [800, 614, 415, 215]}}, "conductivity_over_relaxation_time_1e18_per_ohm_m_s": {"300 K": [0.0061, 0.061, 0.6, 5.2], "600 K": [0.0046, 0.046, 0.45, 4.2], "900 K": [0.0043, 0.035, 0.35, 3.3]}, "conductivity_over_relaxation_time_by_axis_1e18_per_ohm_m_s": {"a": {"300 K": [0.0015, 0.015, 0.14, 0.8], "600 K": [0.00069, 0.0068, 0.066, 0.5], "900 K": [0.0015, 0.0044, 0.043, 0.36]}, "c": {"300 K": [0.015, 0.15, 1.5, 14], "600 K": [0.012, 0.12, 1.2, 12], "900 K": [0.01, 0.097, 0.97, 9.1]}}, "undoped_seebeck_coefficient_microvolt_per_K": {"900 K": -632}, "undoped_seebeck_coefficient_with_scattering_by_density_of_states_microvolt_per_K": {"900 K": -746}, "undoped_seebeck_coefficient_by_axis_microvolt_per_K": {"a": {"900 K": -812}, "c": {"900 K": 644}}, "undoped_conductivity_over_relaxation_time_1e18_per_ohm_m_s": {"900 K": 0.0051}, "undoped_conductivity_over_relaxation_time_by_axis_1e18_per_ohm_m_s": {"a": {"900 K": 0.0068}, "c": {"900 K": 0.0019}}, "undoped_carriers_of_each_sign_per_cm3": {"900 K": 1.6e+17}, "fermi_level_below_the_valence_band_top_eV": {"300 K": [-0.15, -0.09, -0.03, 0.05], "600 K": [-0.36, -0.24, -0.12, 0.01], "900 K": [-0.59, -0.41, -0.23, -0.04]}, "conductivity_mass_in_electron_masses": {"300 K": [4.6, 4.7, 4.7, 5.5], "600 K": [6.2, 6.2, 6.2, 6.7], "900 K": [8.0, 8.0, 8.0, 8.6]}, "seebeck_mass_in_electron_masses": {"300 K": [5.0, 5.0, 5.0, 4.9], "600 K": [4.7, 4.7, 4.6, 4.5], "900 K": [3.9, 3.9, 3.9, 3.6]}, "highest_power_factor_over_relaxation_time_1e10_W_per_m_K2_s": {"300 K": 8.8, "600 K": 15, "900 K": 15}, "doping_at_that_power_factor_per_cm3": {"300 K": 6e+20, "600 K": 1e+21, "900 K": 1e+21}, "seebeck_coefficient_at_that_power_factor_microvolt_per_K": {"300 K": 163, "600 K": 192, "900 K": 215}, "gap_of_these_bands_eV": 1.29}, "structure": {"cell": {"a": 7.362, "c": 4.205}, "sites": [["K", "2e", 0, 0.5, 0.5], ["Pd", "1a", 0, 0, 0], ["Br", "4j", 0.2358, 0.2358, 0]], "relaxed_in": "r²SCAN+rVV10", "starting_structure": "a measured one from the Crystallography Open Database"}, "ground_state": {"method": "r²SCAN+rVV10", "program": "dft", "energy_above_hull_meV_per_atom": 0, "magnetic_order": "none"}, "notes_on_the_results": {"notes": ["The undoped crystal's own electrons and holes change the coefficient by 10 μV/K or more up to 10¹⁸ per cm³ at 900 K, and the second set's often at heavier doping and lower temperature too. Those values hang on the gap, and on giving electrons and holes the same relaxation time. r²SCAN usually makes a gap too narrow. HSE06 gives these bands a gap of 2.42 eV.", "The bands have a gap of 1.29 eV, against a gap of 1.37 eV without spin–orbit coupling.", "Within 0.3 eV of their top, the valence bands have maxima at M (one valley), at A (one valley, 0.12 eV lower), at M (one valley, 0.13 eV lower) and at a point near k = (0.5, 0.5, 0.31) (2 valleys, 0.29 eV lower). Here k is in the reciprocal axes of the conventional cell. Valleys with a barrier of under 15 meV between them count as one.", "The undoped values hang on the gap, and the coefficient above all on the assumption that electrons and holes have the same relaxation time. At 300 and 600 K the gap is too wide for the sums to give them.", "The values without an axis are for grains of all orientations side by side. It can conduct under 5% as well in the plane of a and b as it does at best, so the coefficient there is of little use, and a few carriers of the other sign can set it.", "The highest power factor is sought among the dopings of 10¹⁷ to 10²¹ per cm³ that give the coefficient the carriers' own sign, and leave the Fermi level within 0.5 eV of the gap. At 600 and 900 K it is still rising at one of those limits."]}, "run_times": {"this_property": ["r²SCAN single point, 2 runs (7 atoms): 6 s (54 k-points) and 8 s (160 k-points) on 4 vCPUs (AMD EPYC).", "r²SCAN single point with band energies, 3 runs (7 atoms, 54 k-points): from 6 s (bands at 7 k-points) to 10 s (bands at 46 k-points) on 4 vCPUs (AMD EPYC), summing to 23 s.", "r²SCAN+SOC single point with band energies, 3 runs (7 atoms, 54 k-points): from 9 s (bands at 27 k-points) to 21 s (bands at 86 k-points) on 16 vCPUs (Intel Xeon), summing to 39 s.", "BoltzTraP2, band interpolation and Boltzmann transport (7 atoms, 9 bands, 112 irreducible k-points): 5 s on 4 vCPUs (AMD EPYC).", "BoltzTraP2, band interpolation and search for valleys (7 atoms, 9 bands, 112 irreducible k-points): 3 s on 4 vCPUs (AMD EPYC).", "Together these used 13 vCPU-minutes."]}}